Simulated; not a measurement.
{"formula": "Tl2AgICl4", "space_group": "P2/m", "property": "spin–orbit splittings at the band edges", "method": {"name": "r²SCAN with spin–orbit coupling", "program": "dft", "known_error": "In our tests on 11 semiconductors with no atom heavier than tellurium, r²SCAN's split-off energies were typically 5% under the measured ones (in Carrier and Wei, arXiv:cond-mat/0403409), while its gaps are usually too narrow, and its spin splittings have had only one test against measurement (Sakano et al., arXiv:1205.3005)."}, "notes": ["The bands, and so the gap, were made self-consistent with spin–orbit coupling, with no atom moved.", "The crystal has an inversion, which with time reversal keeps every level twofold, so no band's spins are split.", "Coordinates of k are in the reciprocal axes of the conventional cell.", "The remaining notes are on the crystal's structure and ground state.", "r²SCAN+rVV10 puts Cu's and Ag's filled d levels too high, so such a compound's gap is typically 1 to 2 eV too narrow, and can close.", "With spin–orbit coupling a gap in r²SCAN+rVV10 is usually too narrow, so it needn't be nearer the real one than the gap without."], "caution": "The crystal's structure or ground state is in some doubt; see the notes after the results.", "values": {"r²SCAN_gap_without_the_coupling_eV": 1.69, "r²SCAN_gap_with_the_coupling_eV": 1.55, "valence_top_at": "zone-boundary point k = (0.5, 0.5, 0)", "conduction_bottom_at": "Γ", "valence_spin_splitting_meV": 0, "valence_spin_splitting_coefficient_α_eV_Å": 0, "conduction_spin_splitting_meV": 0, "conduction_spin_splitting_coefficient_α_eV_Å": 0}, "structure": {"cell": {"a": 4.935, "b": 5.75, "c": 8.421, "beta": 111.19}, "sites": [["Tl", "1a", 0, 0, 0], ["Tl", "1f", 0, 0.5, 0.5], ["Ag", "1e", 0.5, 0.5, 0], ["I", "1g", 0.5, 0, 0.5], ["Cl", "2m", -0.3024, 0, 0.2572], ["Cl", "2n", -0.2612, 0.5, 0.7989]], "relaxed_in": "r²SCAN+rVV10", "starting_structure": "a calculated one from the Alexandria database"}, "ground_state": {"method": "r²SCAN+rVV10", "program": "dft", "energy_above_hull_meV_per_atom": 91, "magnetic_order": "none"}, "notes_on_the_results": {"notes": ["Without the coupling, neither edge is a threefold level that lies clear of the other bands, so no split-off energy is given.", "The remaining notes are on the crystal's structure and ground state.", "The crystal's relaxation moved far from the starting structure."]}, "run_times": {"this_property": ["r²SCAN single point, 2 runs (8 atoms): 10 s (40 k-points) and 25 s (200 k-points) on 4 vCPUs (Intel Xeon).", "r²SCAN single point with band energies, 3 runs (8 atoms, 40 k-points): from 12 s (bands at 49 k-points) to 19 s (bands at 99 k-points) on 4 vCPUs (Intel Xeon), summing to 44 s.", "r²SCAN+SOC single point with band energies (8 atoms, 40 k-points, with a search for the band edges over many further k-points): 19 s on 16 vCPUs (Intel Xeon).", "Together these used 10 vCPU-minutes."]}}